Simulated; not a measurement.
{"formula": "NiAu4Zn5", "space_group": "P4/mmm", "property": "relaxed structure and formation energy", "method": {"name": "r²SCAN", "program": "dft", "known_error": "On alloys and other crystals with few anions or none in our tests, it missed measured formation enthalpies by 0.05 eV per atom and volumes by 1.5% on average. Its competing phases and elements may have used any of our builds. Put on one zero, their energies agreed within 0.13 meV per atom in nine of ten, but about one magnetic run in fifty ended in another state."}, "notes": ["The values with spin–orbit coupling rest on a further run, with no atom moved. All the others leave it out.", "The hull is built from a list of measured and predicted phases of these elements, in the same method. Most of those were relaxed by a learned potential and then loosely by DFT, which in a few left the potential's cell as it was.", "In our tests the cohesive energies of 22 transition metals missed by 0.4 eV per atom on average, and a compound carries its elements' errors in proportion.", "The states at the Fermi level are averaged over about 0.1 eV.", "A label such as Au1 counts that element's sites, in the structure's order.", "The formation energy is relative to ferromagnetic fcc Ni, fcc Au and hcp Zn.", "Our list of phases has no other structure of this formula, so none was compared."], "values": {"formation_energy_eV_per_atom": -0.216, "energy_above_hull_meV_per_atom": 21, "cohesive_energy_eV_per_atom": 2.79, "band_gap_eV": 0.0, "states_at_fermi_level_per_eV_per_atom": 0.29, "unenhanced_sommerfeld_coefficient_mJ_per_K2_per_mol_of_atoms": 0.68, "density_g_per_cm3": 13.16, "volume_Å3_per_atom": 14.81, "magnetic_order": "none", "formation_energy_with_spin_orbit_eV_per_atom": -0.222, "band_gap_with_spin_orbit_eV": 0.0, "states_at_fermi_level_with_spin_orbit_per_eV_per_atom": 0.3, "dimensions_of_bonding": 3, "is_polar": false, "nearest_neighbours_Å": {"Ni–Zn": 2.51, "Au–Zn": 2.71}, "neighbours": {"Ni": "8 Zn at 2.51 Å and 2 Au at 2.92 Å", "Au1": "8 Zn (4 at 2.71 and 4 at 2.73 Å), 1 Ni at 2.92 Å and 4 Au at 3.06 Å", "Au2": "8 Zn (4 at 2.72 and 4 at 2.73 Å) and 4 Au at 3.06 Å", "Zn1": "8 Au at 2.72 Å and 4 Zn at 3.06 Å", "Zn2": "4 Ni at 2.51 Å, 1 Zn at 2.56 Å and 4 Au at 2.71 Å", "Zn3": "8 Au at 2.73 Å and 4 Zn at 3.06 Å"}, "shortest_distances_of_other_pairs_Å": {"Ni–Ni": 3.06}, "lowest_mixture_of_other_formulas": [{"formula": "AuZn", "space_group": "P2_13", "share_of_atoms": 0.8, "formation_energy_eV_per_atom": -0.232, "structure_is_by_analogy": true}, {"formula": "NiZn", "space_group": "P4/mmm", "share_of_atoms": 0.2, "formation_energy_eV_per_atom": -0.254, "structure_is_from": "the Materials Project"}], "energy_above_that_mixture_meV_per_atom": 21}, "structure": {"cell": {"a": 3.06, "c": 15.815}, "sites": [["Ni", "1a", 0, 0, 0], ["Au", "2g", 0, 0, 0.1844], ["Au", "2g", 0, 0, 0.3957], ["Zn", "1d", 0.5, 0.5, 0.5], ["Zn", "2h", 0.5, 0.5, 0.0811], ["Zn", "2h", 0.5, 0.5, 0.2901]], "relaxed_in": "r²SCAN", "before_relaxation": {"source": "a calculated one from the Alexandria database", "space_group": "P4/mmm", "cell": {"a": 3.165, "c": 15.46}, "sites": [["Ni", "1a", 0, 0, 0], ["Au", "2g", 0, 0, 0.1857], ["Au", "2g", 0, 0, 0.3951], ["Zn", "1d", 0.5, 0.5, 0.5], ["Zn", "2h", 0.5, 0.5, 0.0829], ["Zn", "2h", 0.5, 0.5, 0.2909]]}}, "notes_on_the_results": {"notes": ["DFT reaches this structure both by itself and after a learned potential has taken the relaxation's first steps. No distortion of lower symmetry was looked for, except any that an order of spins or orbitals brings, so the crystal may be unstable against one.", "The AuZn in the mixture lies 10 meV per atom below a measured form, which is in space group Pm-3m (COD 1510322).", "No lower state came from starting with parallel or opposed spins. The first, coarse run had moments, which died in the relaxation."]}, "run_times": {"relaxation_and_ground_state": ["The learned potential PET-OMat, first guess at the structure, which DFT may not use (10 atoms): 14 s on 4 vCPUs (AMD EPYC).", "r²SCAN single point, 7 runs (10 atoms): from 10 s (256 k-points, light settings) to 20 s (576 k-points) on 4 vCPUs (Intel Xeon), summing to 1.9 min.", "r²SCAN single point, 4 runs (20 atoms, 128 k-points, spin-polarised, light settings): 6 to 23 s each on 16 vCPUs, summing to 52 s.", "r²SCAN relaxation, 3 runs (10 atoms, 288 k-points): from 8 s (spin-polarised, 5 steps) to 18 s (7 steps) on 16 vCPUs, summing to 41 s.", "r²SCAN relaxation (10 atoms, 98 k-points, 6 steps): 15 s on 4 vCPUs (Intel Xeon).", "r²SCAN single point with band energies (10 atoms, 324 k-points, bands at 162 k-points): 6 s on 16 vCPUs (AMD EPYC).", "r²SCAN single point with density of states (10 atoms, 162 k-points, 1,296-point k-mesh for the density of states): 27 s on 4 vCPUs (Intel Xeon).", "r²SCAN+SOC single point with density of states (10 atoms, 162 k-points, 1,296-point k-mesh for the density of states): 14 s on 16 vCPUs (AMD EPYC).", "Together these used 41 vCPU-minutes."]}}